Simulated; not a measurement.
{"formula": "TiPd14Sn", "space_group": "P4/mmm", "property": "relaxed structure and formation energy", "method": {"name": "r²SCAN", "program": "dft", "known_error": "On alloys and other crystals with few anions or none in our tests, it missed measured formation enthalpies by 0.05 eV per atom and volumes by 1.5% on average. Its competing phases and elements may have used any of our builds. Put on one zero, their energies agreed within 0.13 meV per atom in nine of ten, but about one magnetic run in fifty ended in another state."}, "notes": ["A learned potential took the relaxation's first steps, and DFT finished it. No distortion of lower symmetry was looked for, except any that an order of spins or orbitals brings, so the crystal may be unstable against one.", "The values with spin–orbit coupling rest on a further run, with no atom moved. All the others leave it out.", "The hull is built from a list of measured and predicted phases of these elements, in the same method. Most of those were relaxed by a learned potential and then loosely by DFT, which in a few left the potential's cell as it was.", "In our tests the cohesive energies of 22 transition metals missed by 0.4 eV per atom on average, and a compound carries its elements' errors in proportion.", "The states at the Fermi level are averaged over about 0.1 eV.", "A label such as Pd1 counts that element's sites, in the structure's order.", "The formation energy is relative to ω-Ti (lower in r²SCAN than its usual form), fcc Pd (ferromagnetic in r²SCAN, unlike the real metal; the moments lower that metal by about 10 meV per Pd atom) and grey Sn.", "Our list of phases has no other structure of this formula, so none was compared.", "r²SCAN puts grey tin, the reference for Sn, about 0.1 eV per atom too far below white tin, the metal (against the real difference in Mehl et al., arXiv:2010.07168). So a metal's formation energy can be about 0.1 eV too high for each Sn atom, as our fit to measured intermetallics also finds, with a wide scatter. That changes its energy above the hull only where elemental Sn is a competing phase."], "structure": {"cell": {"a": 5.591, "c": 7.761}, "sites": [["Ti", "1a", 0, 0, 0], ["Pd", "1b", 0, 0, 0.5], ["Pd", "1d", 0.5, 0.5, 0.5], ["Pd", "2e", 0, 0.5, 0.5], ["Pd", "2f", 0, 0.5, 0], ["Pd", "8r", 0.2462, 0.2462, 0.2461], ["Sn", "1c", 0.5, 0.5, 0]], "relaxed_in": "r²SCAN", "before_relaxation": {"source": "a calculated one from the Alexandria database", "space_group": "P4/mmm", "cell": {"a": 5.676, "c": 7.755}, "sites": [["Ti", "1a", 0, 0, 0], ["Pd", "1b", 0, 0, 0.5], ["Pd", "1d", 0.5, 0.5, 0.5], ["Pd", "2e", 0, 0.5, 0.5], ["Pd", "2f", 0, 0.5, 0], ["Pd", "8r", 0.2459, 0.2459, 0.2462], ["Sn", "1c", 0.5, 0.5, 0]]}}, "values": {"formation_energy_eV_per_atom": -0.301, "energy_above_hull_meV_per_atom": 35, "cohesive_energy_eV_per_atom": 4.38, "band_gap_eV": 0.0, "states_at_fermi_level_per_eV_per_atom": 0.87, "unenhanced_sommerfeld_coefficient_mJ_per_K2_per_mol_of_atoms": 2.05, "density_g_per_cm3": 11.34, "volume_Å3_per_atom": 15.16, "magnetic_order": "none", "formation_energy_with_spin_orbit_eV_per_atom": -0.299, "band_gap_with_spin_orbit_eV": 0.0, "states_at_fermi_level_with_spin_orbit_per_eV_per_atom": 0.87, "dimensions_of_bonding": 3, "is_polar": false, "nearest_neighbours_Å": {"Ti–Pd": 2.73, "Pd–Pd": 2.75, "Pd–Sn": 2.77}, "neighbours": {"Ti": "12 Pd (8 at 2.73 and 4 at 2.80 Å) [cuboctahedron]", "Pd1 and Pd3": "12 Pd at 2.77 to 2.80 Å [cuboctahedron]", "Pd2": "12 Pd (4 at 2.80 and 8 at 2.81 Å) [cuboctahedron]", "Pd4": "8 Pd at 2.75 Å, 2 Ti at 2.80 Å and 2 Sn at 2.80 Å [cuboctahedron]", "Pd5": "1 Ti at 2.73 Å, 10 Pd at 2.75 to 2.84 Å and 1 Sn at 2.77 Å [cuboctahedron]", "Sn": "12 Pd (8 at 2.77 and 4 at 2.80 Å) [cuboctahedron]"}, "shortest_distances_of_other_pairs_Å": {"Ti–Sn": 3.95}, "lowest_mixture_of_other_formulas": [{"formula": "TiPd8", "space_group": "I4/mmm", "share_of_atoms": 0.562, "formation_energy_eV_per_atom": -0.357, "structure_is_by_analogy": true}, {"formula": "Pd13Sn2", "space_group": "P-1", "share_of_atoms": 0.312, "formation_energy_eV_per_atom": -0.291, "structure_is_from": "OQMD"}, {"formula": "Pd5Sn", "space_group": "Cmme", "share_of_atoms": 0.125, "formation_energy_eV_per_atom": -0.353, "structure_is_by_analogy": true}], "energy_above_that_mixture_meV_per_atom": 35}, "notes_on_the_results": {"notes": ["No lower state came from starting with parallel or opposed spins."]}, "run_times": {"relaxation_and_ground_state": ["The learned potential PET-MAD, first guess at the structure, which DFT may not use (16 atoms): 18 s on 4 vCPUs (AMD EPYC).", "r²SCAN single point, 21 runs (16 atoms): from 23 s (150 k-points, light settings) to 85 s (150 k-points, spin-polarised, light settings) on 4 vCPUs (Intel Xeon), summing to 16 min.", "r²SCAN single point, 3 runs (16 atoms): from 19 s (864 k-points) to 30 s (150 k-points, spin-polarised, light settings) on 16 vCPUs (Intel Xeon), summing to 75 s.", "r²SCAN relaxation (16 atoms, 150 k-points, 5 steps): 14 s on 16 vCPUs (Intel Xeon).", "r²SCAN single point with band energies (16 atoms, 245 k-points, bands at 100 k-points): 22 s on 16 vCPUs (Intel Xeon).", "r²SCAN single point with density of states (16 atoms, 72 k-points, 576-point k-mesh for the density of states): 21 s on 16 vCPUs (Intel Xeon).", "r²SCAN+SOC single point with density of states (16 atoms, 72 k-points, 576-point k-mesh for the density of states): 53 s on 16 vCPUs (Intel Xeon).", "Together these used 1.9 vCPU-hours."]}}